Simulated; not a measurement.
{"formula": "AlN", "crystal": "AlN", "space_group": "P6_3mc", "property": "how much a point defect lowers the lattice thermal conductivity", "of": {"defect": "Cr on Al's site", "site": "2b (0.3333, 0.6667, 0.0017)", "charge": 1, "unpaired_electrons": 2, "guest's_distance_from_that_site_in_r²SCAN_Å": 0.04, "masses_amu": {"Cr": 52.0, "Al": 27.0}, "1e20_per_cm3_as_percent_of_the_atoms": 0.1}, "series": ["Defects on Al's site in AlN, at a charge of +1, as scatterers of heat", "Cr on Al's site in AlN, at each charge, as a scatterer of heat", "Cr on Al's site in different crystals, at a charge of +1, as a scatterer of heat"], "method": {"programs": "VASP 6.6.1 for the forces, phono3py 4.13 for three-phonon scattering and the Boltzmann equation, FourPhonon 1.3 for four-phonon scattering, and our own scripts for the sum over the three lowest branches, isotope scattering (by Tamura's formula), relaxations, force constants and T-matrix", "steps": ["The defect's spin and starting structure were taken from a separate search of ours in VASP, among several structures. By that search's energies in r²SCAN, set against HSE06's band edges, this is its stable charge for Fermi levels from 0.63 to 2.87 eV above the valence-band top, in a gap of 5.6 eV.", "It was relaxed in r²SCAN in supercells of 72 and 192 sites, and from r²SCAN's structure in HSE06 and in PBEsol in 72, each at that method's own lattice constants, in a uniform background charge, with its spin held. Since one k-point can distort a defect in the small supercell, r²SCAN relaxed it there with 3 symmetric ones, and the force that one alone then leaves was taken out of the other two methods' relaxations. Its distances and stretching constants are given for the large supercell in r²SCAN, and for the small one in the other two. ", "In each of those, force constants were calculated for the guest and its first neighbours, and for any far-moved or spin-bearing atoms and their neighbours, by moves of ±0.02 Å, with symmetry used for equivalent atoms. In r²SCAN's small supercell that was done for the nearest 18 atoms, out to about the second neighbours, and every method takes the outer ones' part from there. HSE06 and PBEsol take the change from the small supercell to the large one from r²SCAN. Further out, to about 9 Å, the change in the force constants comes from the defect's strain and the pure crystal's third-order constants.", "Each phonon's rate of scattering is the T-matrix's, which holds to all orders for one defect in an endless crystal (after Mingo and others, 2010). It's averaged over the defect's orientations, multiplied by the concentration, and added to the phonon's other rates. A rate that is given for a frequency is a weighted mean over the phonons within about 12% of it, each scaled to it as the fourth power (or within about 20% and as the square, for the pure crystal's). So near a sharp resonance it can be far from the rate at that very frequency. Mass and bonds interfere, so their separate parts don't add up to the whole. A resonance here is a frequency at which one scattering channel's phase shift rises through an odd multiple of π/2, where that channel scatters as strongly as it can. It may be sharp or very broad, and is counted only if the shift goes on by at least 0.1π before it falls back. The shifts are found with the crystal's spectrum smoothed over about 0.2% of its highest frequency, so a resonance that needs a sharper feature of that spectrum, such as a flat band's edge, isn't counted. In 200 tests on coarser grids of frequencies and wavevectors, 96% gave the same result within 3%. In the others the lowest resonance moved by up to 60%, or was found on only one grid.", "The pure crystal was relaxed in each method, at 0 K and with no thermal expansion. HSE06's was relaxed in r²SCAN with the hybrid's change in the forces and stress added, as found in a supercell of 72 atoms.", "Its harmonic force constants come from moving each atom by ±0.02 Å, in r²SCAN in a supercell of 192 atoms. HSE06's and PBEsol's are those, plus the method's own difference from r²SCAN in 72 atoms. Each supercell has one k-point, away from Γ, and a cutoff of 420 eV. The dipoles' long-range part has VASP's Born charges in PBEsol, and the electronic permittivity in r²SCAN from our DFT code. It's multiplied by 1.01 in HSE06 and 0.92 in PBEsol, as fitted to their distant force constants.", "Its third- and fourth-order constants were fitted to the forces in small, randomly shaken supercells, in r²SCAN and in PBEsol. HSE06 has no fit of its own. It takes r²SCAN's, with the third order multiplied by 0.99, the ratio of the two methods' cubic forces in one shaken supercell.", "The conductivity is the lattice's alone, with three-phonon, four-phonon and natural isotope scattering, and is a mean over directions unless one is named. Relaxation times were summed over a mesh of 10,625 wavevectors, except in the three lowest branches, which our own script summed over 6,000 distinct ones that crowd towards Γ. There the three- and four-phonon rates are interpolated, with the three-phonon ones near Γ calculated on meshes two and four times as fine. For longer waves than were calculated, both are taken to fall as the square of the frequency. What the full solution of the Boltzmann equation adds to the relaxation times' result was taken from a mesh of 2,025 wavevectors, and the tunnelling between branches was added."], "known_error": "This method missed our pass mark against measurements at 300 K. For 11 impurities that give few free carriers, r²SCAN's added thermal resistivity is typically off by a factor of 1.6, either way, where the mark was 1.5. The worst three are off by 2.5 to 3, and the conductivity itself typically by 22%. Of 21 pairs of their samples that differ clearly, 15 are in the right order. A twelfth impurity gave no result. It's much worse for dopants that give free carriers. For five in Si, 3C-SiC and GaN, the measured added resistivity is typically four times r²SCAN's, and can be far more, probably because the carriers' own scattering is left out. So these values aren't those of a crystal with that many free carriers. The change in the force constants is cut off beyond the nearest atoms, in every method alike. Against r²SCAN's own forces for a frozen sound wave, on ten dopants, that put the bonds' part of the scattering off by about 10% in the middle of the acoustic band, and by a typical factor of 1.5 (2.7 at worst) at the lowest frequencies tested, either way. Against published calculations of 12 defects, r²SCAN's added resistivity is within 40% for nine. For three shallow dopants it's about two to four times smaller than theirs, which we haven't explained."}, "results": {"r²SCAN": {"mean_conductivity_at_300_K_without_free_carriers_W_per_m_K": {"pure": 339, "1e17 per cm³": 339, "1e18 per cm³": 336, "1e19 per cm³": 309, "1e20 per cm³": 205, "1e21 per cm³": 83.8}, "defects_per_cm3_that_lower_it_by": {"a tenth": 1.2e+19, "half": 1.8e+20}, "with_1e20_defects_per_cm3": {"fall_at_300_K_percent": 40, "added_thermal_resistivity_at_300_K_m_K_per_kW": 1.9, "conductivity_at_300_K_with_part_of_the_scattering_W_per_m_K": {"the change of mass alone": 237, "the change of the bonds alone": 284}, "other_conductivities_W_per_m_K": {"across c, at 300 K": {"pure": 347, "with_defects": 209}, "along c, at 300 K": {"pure": 324, "with_defects": 197}, "at 200 K": {"pure": 724, "with_defects": 329}, "at 400 K": {"pure": 219, "with_defects": 151}, "at 600 K": {"pure": 129, "with_defects": 100}, "with boundaries that limit free paths to 20 nm, at 300 K": {"pure": 36.8, "with_defects": 30.8}, "with boundaries that limit free paths to 100 nm, at 300 K": {"pure": 103, "with_defects": 69.1}, "with boundaries that limit free paths to 1000 nm, at 300 K": {"pure": 227, "with_defects": 128}}, "below_which_half_of_the_heat_is_carried_by_relaxation_times_at_300_K": {"frequency_THz": {"pure": 5.4}, "free_path_nm": {"pure": 280}}, "mean_scattering_rates_of_phonons_at_300_K_per_ns": {"2 THz": {"by_the_defects": 0.22, "by_their_mass_alone": 0.11, "by_their_bonds_alone": 0.089, "in_the_pure_crystal": 3.2}, "3 THz": {"by_the_defects": 1.3, "by_their_mass_alone": 0.63, "by_their_bonds_alone": 0.44, "in_the_pure_crystal": 7.0}, "4 THz": {"by_the_defects": 6.3, "by_their_mass_alone": 2.6, "by_their_bonds_alone": 1.4, "in_the_pure_crystal": 13}, "6 THz": {"by_the_defects": 100, "by_their_mass_alone": 35, "by_their_bonds_alone": 8.6, "in_the_pure_crystal": 32}, "8 THz": {"by_the_defects": 65, "by_their_mass_alone": 49, "by_their_bonds_alone": 32, "in_the_pure_crystal": 63}, "12 THz": {"by_the_defects": 56, "by_their_mass_alone": 37, "by_their_bonds_alone": 26, "in_the_pure_crystal": 150}}}, "lowest_resonance": {"frequency_THz": 6.1}, "the_guest's_neighbours": [{"to": "3 N", "distance_Å": 1.87, "stretching_constant_eV_per_Å2": 11.5}, {"to": "1 N", "distance_Å": 1.89, "stretching_constant_eV_per_Å2": 9.8}], "Al's_neighbours_in_the_pure_crystal": [{"to": "3 N", "distance_Å": 1.89, "stretching_constant_eV_per_Å2": 9.0}, {"to": "1 N", "distance_Å": 1.9, "stretching_constant_eV_per_Å2": 8.2}], "principal_stiffnesses_against_moving_that_atom_alone_eV_per_Å2": {"Cr": [21.5, 26.8, 26.8], "Al in the pure crystal": [20.8, 23.0, 23.0]}}, "HSE06": {"mean_conductivity_at_300_K_without_free_carriers_W_per_m_K": {"pure": 334, "1e17 per cm³": 334, "1e18 per cm³": 331, "1e19 per cm³": 307, "1e20 per cm³": 207, "1e21 per cm³": 86.0}, "defects_per_cm3_that_lower_it_by": {"a tenth": 1.3e+19, "half": 2e+20}, "with_1e20_defects_per_cm3": {"fall_at_300_K_percent": 38, "added_thermal_resistivity_at_300_K_m_K_per_kW": 1.8, "conductivity_at_300_K_with_part_of_the_scattering_W_per_m_K": {"the change of mass alone": 234, "the change of the bonds alone": 287}, "other_conductivities_W_per_m_K": {"across c, at 300 K": {"pure": 342, "with_defects": 211}, "along c, at 300 K": {"pure": 320, "with_defects": 200}, "at 200 K": {"pure": 712, "with_defects": 334}, "at 400 K": {"pure": 216, "with_defects": 152}, "at 600 K": {"pure": 127, "with_defects": 101}, "with boundaries that limit free paths to 20 nm, at 300 K": {"pure": 36.8, "with_defects": 31.1}, "with boundaries that limit free paths to 100 nm, at 300 K": {"pure": 102, "with_defects": 70.1}, "with boundaries that limit free paths to 1000 nm, at 300 K": {"pure": 224, "with_defects": 131}}, "below_which_half_of_the_heat_is_carried_by_relaxation_times_at_300_K": {"frequency_THz": {"pure": 5.3}, "free_path_nm": {"pure": 280}}, "mean_scattering_rates_of_phonons_at_300_K_per_ns": {"2 THz": {"by_the_defects": 0.2, "by_their_mass_alone": 0.11, "by_their_bonds_alone": 0.077, "in_the_pure_crystal": 3.3}, "3 THz": {"by_the_defects": 1.3, "by_their_mass_alone": 0.65, "by_their_bonds_alone": 0.38, "in_the_pure_crystal": 7.1}, "4 THz": {"by_the_defects": 5.7, "by_their_mass_alone": 2.7, "by_their_bonds_alone": 1.1, "in_the_pure_crystal": 14}, "6 THz": {"by_the_defects": 97, "by_their_mass_alone": 37, "by_their_bonds_alone": 6.7, "in_the_pure_crystal": 32}, "8 THz": {"by_the_defects": 62, "by_their_mass_alone": 47, "by_their_bonds_alone": 28, "in_the_pure_crystal": 65}, "12 THz": {"by_the_defects": 52, "by_their_mass_alone": 37, "by_their_bonds_alone": 24, "in_the_pure_crystal": 150}}}, "lowest_resonance": {"frequency_THz": 6.2}, "the_guest's_neighbours": [{"to": "3 N", "distance_Å": 1.86, "stretching_constant_eV_per_Å2": 11.6}, {"to": "1 N", "distance_Å": 1.88, "stretching_constant_eV_per_Å2": 9.9}], "Al's_neighbours_in_the_pure_crystal": [{"to": "3 N", "distance_Å": 1.89, "stretching_constant_eV_per_Å2": 8.8}, {"to": "1 N", "distance_Å": 1.9, "stretching_constant_eV_per_Å2": 7.9}], "principal_stiffnesses_against_moving_that_atom_alone_eV_per_Å2": {"Cr": [22.5, 27.5, 27.5], "Al in the pure crystal": [20.6, 22.8, 22.8]}}, "PBEsol": {"mean_conductivity_at_300_K_without_free_carriers_W_per_m_K": {"pure": 308, "1e17 per cm³": 308, "1e18 per cm³": 305, "1e19 per cm³": 281, "1e20 per cm³": 184, "1e21 per cm³": 73.4}, "defects_per_cm3_that_lower_it_by": {"a tenth": 1.1e+19, "half": 1.7e+20}, "with_1e20_defects_per_cm3": {"fall_at_300_K_percent": 40, "added_thermal_resistivity_at_300_K_m_K_per_kW": 2.2, "conductivity_at_300_K_with_part_of_the_scattering_W_per_m_K": {"the change of mass alone": 217, "the change of the bonds alone": 253}, "other_conductivities_W_per_m_K": {"across c, at 300 K": {"pure": 314, "with_defects": 187}, "along c, at 300 K": {"pure": 297, "with_defects": 179}, "at 200 K": {"pure": 644, "with_defects": 286}, "at 400 K": {"pure": 201, "with_defects": 137}, "at 600 K": {"pure": 118, "with_defects": 91.8}, "with boundaries that limit free paths to 20 nm, at 300 K": {"pure": 35.5, "with_defects": 29.7}, "with boundaries that limit free paths to 100 nm, at 300 K": {"pure": 97.6, "with_defects": 65.4}, "with boundaries that limit free paths to 1000 nm, at 300 K": {"pure": 211, "with_defects": 119}}, "below_which_half_of_the_heat_is_carried_by_relaxation_times_at_300_K": {"frequency_THz": {"pure": 5.2}, "free_path_nm": {"pure": 260}}, "mean_scattering_rates_of_phonons_at_300_K_per_ns": {"2 THz": {"by_the_defects": 0.28, "by_their_mass_alone": 0.13, "by_their_bonds_alone": 0.12, "in_the_pure_crystal": 3.7}, "3 THz": {"by_the_defects": 1.8, "by_their_mass_alone": 0.77, "by_their_bonds_alone": 0.61, "in_the_pure_crystal": 7.8}, "4 THz": {"by_the_defects": 9.3, "by_their_mass_alone": 3.3, "by_their_bonds_alone": 1.9, "in_the_pure_crystal": 15}, "6 THz": {"by_the_defects": 110, "by_their_mass_alone": 48, "by_their_bonds_alone": 17, "in_the_pure_crystal": 36}, "8 THz": {"by_the_defects": 66, "by_their_mass_alone": 42, "by_their_bonds_alone": 30, "in_the_pure_crystal": 70}, "12 THz": {"by_the_defects": 59, "by_their_mass_alone": 33, "by_their_bonds_alone": 29, "in_the_pure_crystal": 180}}}, "lowest_resonance": {"frequency_THz": 5.6}, "the_guest's_neighbours": [{"to": "3 N", "distance_Å": 1.86, "stretching_constant_eV_per_Å2": 11.2}, {"to": "1 N", "distance_Å": 1.88, "stretching_constant_eV_per_Å2": 9.5}], "Al's_neighbours_in_the_pure_crystal": [{"to": "3 N", "distance_Å": 1.89, "stretching_constant_eV_per_Å2": 8.8}, {"to": "1 N", "distance_Å": 1.9, "stretching_constant_eV_per_Å2": 7.9}], "principal_stiffnesses_against_moving_that_atom_alone_eV_per_Å2": {"Cr": [20.0, 25.3, 25.3], "Al in the pure crystal": [19.6, 21.8, 21.8]}}}, "agreement": "At 300 K, 1e20 of these defects per cm³ lower the mean conductivity by 40% in r²SCAN, 38% in HSE06 and 40% in PBEsol. So the methods agree closely on the added resistivity, whose largest value is 1.20 times the smallest. Beside that of the Al that it replaces, the guest's mean stiffness is 12% higher in r²SCAN, 17% higher in HSE06 and 12% higher in PBEsol. In every method the change of mass alone scatters more than that of the bonds. The lowest resonance is at 6.1 THz in r²SCAN, 6.2 THz in HSE06 and 5.6 THz in PBEsol.", "structure": {"host": {"cell_in_Å": {"r²SCAN": {"a": 3.105, "c": 4.976}, "HSE06": {"a": 3.104, "c": 4.975}, "PBEsol": {"a": 3.113, "c": 4.982}}, "sites_in_r²SCAN": [["Al", "2b", 0.3333, 0.6667, 0.0017], ["N", "2b", 0.3333, 0.6667, 0.3833]], "starting_structure": "a measured one from the Crystallography Open Database"}, "the_guest's_place_in_r²SCAN_as_fractions_of_the_cell": [0.333, 0.666, 0.994], "nearby_atoms_in_r²SCAN_in_Å_from_the_guest_with_x_along_a_and_y_in_the_plane_of_a_and_b": [["Cr", 0.0, 0.0, 0.0], ["N", 1.55, -0.89, -0.55], ["N", 0.0, 1.79, -0.55], ["N", -1.55, -0.89, -0.55], ["N", 0.0, 0.0, 1.89], ["N", 0.0, 0.0, -3.03], ["Al", 1.56, -0.9, -2.49], ["Al", 0.0, 1.8, -2.49], ["Al", -1.56, -0.9, -2.49], ["Al", 1.58, -0.91, 2.53], ["Al", 0.0, 1.82, 2.53], ["Al", -1.57, -0.91, 2.53], ["Al", -1.58, 2.71, 0.05], ["Al", 1.55, -2.72, 0.05], ["Al", 3.13, 0.02, 0.05], ["Al", 1.58, 2.71, 0.05], ["Al", -3.13, 0.02, 0.05], ["Al", -1.55, -2.72, 0.05]]}, "notes": {"on all the methods": ["These values are for this defect alone, spread at random, with no clusters or precipitates. The higher concentrations may be far more than the crystal can dissolve.", "A charged defect comes with free carriers or with other defects that balance its charge, and their own scattering is left out, as is any heat that carriers conduct. For a shallow dopant, the free carriers can scatter more than the dopant does.", "The charge's pull on the ions is included only within the supercell. In 16 tests in r²SCAN, carrying it on to 11 Å by Coulomb's law typically raised the added resistivity by about 10% (from −4 to +21%), so it's probably a little low here, unless other charges screen that pull. The rates at the lowest frequencies typically rose by half, and at most nearly threefold, while some others fell. In 56 more tests it moved the lowest resonance by over 10% in about a tenth, and at most by a factor of two.", "Scattering by the defect's spin, or by its hopping between equivalent distortions, is left out.", "Spin–orbit coupling is left out.", "In r²SCAN, the added resistivity at 1e20 per cm³ changes by 1.6% without the finest mesh of wavevectors, by relaxation times, and by 5.1% if the second neighbours' own force constants come from the strain alone.", "The pure crystal's own force constants and scattering rates were calculated once beforehand, in 203 core-hours, which the runs below leave out.", "VASP prints its BRMIX warning once in a charged cell's first, rough run, since that starts from neutral atoms' density. That one is harmless."]}, "run_times": ["r²SCAN relaxation in VASP, 2 runs (72 to 192 atoms): 530 to 1,488 s each on 32 vCPUs (Intel Xeon).", "r²SCAN relaxation in VASP (72 atoms): 116 s on 16 vCPUs (AMD EPYC).", "r²SCAN force constants in VASP, 2 runs (72 atoms): 1,178 to 1,858 s each on 16 vCPUs (Intel Xeon).", "the change in the force constants, and the supercell's stability, 4 runs: 1 to 2 s each on 4 vCPUs (AMD EPYC, Intel Xeon).", "r²SCAN force constants in VASP, 3 runs (192 atoms): 2,046 to 4,022 s each on 32 vCPUs (AMD EPYC, Intel Xeon).", "the T-matrix, and the Boltzmann equation in phono3py, 3 runs: 235 to 269 s each on 16 vCPUs (AMD EPYC).", "the scattering's phase shifts, for any resonances, 3 runs: 58 to 85 s each on 16 vCPUs (AMD EPYC, Intel Xeon).", "HSE06 relaxation in VASP (72 atoms): 624 s on 16 vCPUs (AMD EPYC).", "HSE06 single point, with the orbitals' phases, in VASP (72 atoms): 374 s on 16 vCPUs (Intel Xeon).", "HSE06 force constants in VASP, 2 runs (72 atoms): 1,161 to 2,690 s each on 16 vCPUs (AMD EPYC).", "PBEsol relaxation in VASP (72 atoms): 170 s on 16 vCPUs (AMD EPYC).", "PBEsol force constants in VASP (72 atoms): 494 s on 16 vCPUs (Intel Xeon)."]}